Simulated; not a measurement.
{"formula": "Ag3GaAl", "space_group": "Cmcm", "property": "orbital make-up of the electronic states", "method": {"name": "r²SCAN, with Löwdin's projections of the states", "program": "our DFT code", "known_error": "In our tests on 61 crystals, our DFT code and VASP agreed within 0.05 eV on a centre and 1 point on a share nine times in ten, but another choice of orbitals often changes a share by 10 to 60% of itself, and typically moves a centre by 0.1 eV, or by 0.3 for an early metal's d and 0.7 for a metal's p."}, "notes": ["Our DFT code projects the states on free atoms' orbitals, made orthogonal by Löwdin's method, and our own script averages over energy, so counts and shares are approximate.", "A shell's centre is the mean energy of the middle 80% of its filled states, over all its element's atoms, and its marks are the means around their 10% and 90% points. Its count includes its share of the bonds, so a formally empty shell has one too.", "Energies are from the Fermi level, and states are counted down to −12 eV, or −17 for Ga 4s, Ga 4p and Al 3p. A shell may have gaps between its marks, so its centre is a mean and needn't be a level. Weight in a distant band can pull a mark far out, and the centre too.", "Densities of states are of both spins, and are converged to about 5%, except beside narrow peaks and in dips. Those at the Fermi level are averaged over about 0.1 eV, so beside a steep edge they take in its tail.", "The rest of the states lies in shells that aren't named, such as most elements' outer s, or in no orbital, as between the atoms. Most metals' empty p shells aren't projected on, so their neighbours' counts and shares take in part of that weight."], "structure": {"cell": {"a": 4.347, "b": 13.542, "c": 5.721}, "sites": [["Ag", "4c", 0, 0.2072, 0.25], ["Ag", "8f", 0, 0.3914, -0.0005], ["Ga", "4c", 0, 0.0119, 0.25], ["Al", "4c", 0, 0.8166, 0.25]], "relaxed_in": "r²SCAN", "starting_structure": "a calculated one from the Alexandria database"}, "values": {"filled_shells": {"Ag 4d": {"electrons_per_atom": 9.8, "centre_eV": -5.49, "lower_mark_eV": -6.7, "upper_mark_eV": -4.2}, "Ga 4s": {"electrons_per_atom": 1.3, "centre_eV": -6.36, "lower_mark_eV": -9.6, "upper_mark_eV": -1.4}, "Ga 4p": {"electrons_per_atom": 2.4, "centre_eV": -3.68, "lower_mark_eV": -7.8, "upper_mark_eV": -0.7}, "Al 3p": {"electrons_per_atom": 2.5, "centre_eV": -3.84, "lower_mark_eV": -7.5, "upper_mark_eV": -0.6}}, "states_at_the_fermi_level_per_eV_per_atom": 0.24, "mean_states_per_eV_per_atom_in_ranges_from_the_fermi_level": {"−1.5 to 0 eV": 0.28, "−0.3 to 0 eV": 0.26, "0 to 0.3 eV": 0.24, "0 to 1.5 eV": 0.27}, "shares_at_the_fermi_level_percent": {"Ga 4p": 26, "Al 3p": 26, "Ag 4d": 11, "Ga 4s": 9, "the rest": 27}, "states_at_the_fermi_level_per_eV_per_atom_of_its_element": {"Ag 4d": 0.046, "Ga 4s": 0.11, "Ga 4p": 0.32, "Al 3p": 0.32}}, "ground_state": {"method": "r²SCAN", "program": "our DFT code", "energy_above_hull_meV_per_atom": 81, "magnetic_order": "none"}, "notes_on_the_results": {"notes": ["Within 1.5 eV of the Fermi level the density of states, per eV and atom and averaged over about 0.1 eV, is highest (0.34) at the lower end of that range. Within 1.5 eV of the Fermi level it is lowest (0.23) at +0.20 eV."]}, "run_times": {"this_property": ["Our DFT code, r²SCAN single point with density of states (10 atoms, 486 k-points, 3,072-point k-mesh for the density of states): 40 s on 16 vCPUs (AMD EPYC)."]}}